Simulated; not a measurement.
{"title": "First ligand exchange, on hydroxylated rutile SnO₂(110), with 4.7 terminal OH and 4.7 bridging OH per nm²: SnI₄ binds at O–H and loses I as HI", "sort": "first ligand exchange", "process": "Steps of this sort occur in a precursor's half-cycle of atomic layer deposition. These molecules and this surface are one of many combinations that were calculated for comparison, and need not be a working process.", "equation": "O–H* + SnI₄ → O–SnI₃* + HI", "notation": "A star marks what is bound to the surface.", "surface": "hydroxylated rutile SnO₂(110), with 4.7 terminal OH and 4.7 bridging OH per nm²", "molecules": ["SnI₄, tin tetraiodide", "HI, hydrogen iodide"], "series": [{"series": "on several surfaces: SnI₄ binds at X–H and loses I as HI", "what_changes": "the surface", "here": "hydroxylated rutile SnO₂(110), with 4.7 terminal OH and 4.7 bridging OH per nm²"}, {"series": "on hydroxylated rutile SnO₂(110), with 4.7 terminal OH and 4.7 bridging OH per nm²: SnL₄ binds at O–H and loses L as HL", "what_changes": "the ligand L", "here": "I"}, {"series": "on hydroxylated rutile SnO₂(110), with 4.7 terminal OH and 4.7 bridging OH per nm²: SnI₄ loses one I after another, the first as it arrives from the gas", "what_changes": "the number of ligands already lost", "here": 0}], "method": {"slab": "The slab was cut from the bulk crystal, with 4 trilayers, of which the lowest 2 are held. Water was split on it, at places that were sought with the learned potential PET-MAD and ranked in r²SCAN+rVV10. Its back has the same ending, which is held too. The cell has r²SCAN+rVV10's own lattice constants. Binding on this face changes with the number of layers. On the bare slab, split water is bound about 0.1 eV (6%) more weakly than with five or six. For this record DFT relaxed all but the 90 held atoms of the slab's 180 (Sn₄₈H₂₄O₁₀₈), in a periodic cell of 11.71 by 11.71 Å at 70° (1.29 nm²) that is 32.5 Å high.", "dft": "Plane-wave PAW DFT in our DFT code, with a cutoff of 540 eV (around which the plane waves fade out), the Γ point alone, Gaussian smearing of 0.01 eV and a dipole correction. Each gas is one molecule in a box, at the same cutoff. Structures were converged on r²SCAN+rVV10's own forces, to 0.03 eV/Å unless a doubt says otherwise, by our optimiser, in which a learned potential only chooses the next point. Each energy is then a single point with a search for lower electronic states, magnetic ones included. The values in HSE06-D3(BJ), rev-vdW-DF2 and RPBE are such single points on r²SCAN+rVV10's structures, and not those methods' own minima or saddles. RPBE has no dispersion term, so can put a state that dispersion binds, as it does a large adsorbed molecule, far too high.", "search": "Paths were searched with the potential PET-MAD (PET-MAD-S 1.6, learned from r²SCAN without spin), with D3(BJ) added. From 28 choices of reacting atoms it relaxed 206 poses with the bonds half made, tried to climb from 35 of them to saddles, and drove the bonds from 20 other starts, and found 8 paths, repeats included. The choices were of these sorts: at an OH bonded to one Sn, with that group's own hydrogen; at an OH bonded to two Sn, with that group's own hydrogen; at an OH bonded to two Sn, with the proton of a neighbour, an OH bonded to one Sn; at an OH bonded to one Sn, with the proton of a neighbour, an OH bonded to one Sn; at an OH bonded to one Sn, with the proton of a neighbour, an OH bonded to two Sn; at an OH bonded to two Sn, with the proton of a neighbour, an OH bonded to two Sn; at an OH bonded to two Sn, with that group's own hydrogen, from a start that also touches an OH bonded to one Sn; at an OH bonded to one Sn, with that group's own hydrogen, from a start that also touches an OH bonded to two Sn; and 3 more. A second learned potential made 152 further searches for saddles and relaxed 200 poses of the adsorbed gas. 4 of the lowest paths were then tried in DFT. The record gives one that runs downhill from the gas if there is one, and otherwise the lowest, preferring those without side reactions. A lower path, or another reaction altogether, may exist. Any barrier between the gas and the path's start wasn't searched for in DFT.", "zero_point_terms": "They are harmonic, from the vibrations of 11 atoms at and around the reacting bonds, with all the others held. Each is for r²SCAN+rVV10's own states, and needn't suit a method whose value is between others.", "warnings": "The optimiser's points go through the program's interface for dynamics, which can warn of a trajectory's energy whenever the search jumps to an unrelated structure. A real change of electronic state at a given structure shows against its single point, and is then listed as a doubt."}, "known_errors": ["This sort of step missed our check against measurements. Against 4 measured apparent activation energies, of silanes with silica's OH and of water with Al–CH₃, with zero-point terms added, r²SCAN+rVV10 was off by 0.27 eV on average (31% of their mean size), and too low in 2. On the same structures the error was 0.26 eV (30%) in HSE06-D3(BJ), 0.28 eV (33%) in rev-vdW-DF2, 0.48 eV (56%) in RPBE. Of 5 differences over 0.3 eV between those cases, r²SCAN+rVV10 had the right sign in 3, and was off by 0.45 eV (55%) on average. One reference was measured in supercritical CO₂, and one is our slope through two measured rates. No barrier of a metal precursor, or on a nitride, was checked. As a rough test of energies, one molecule's ligand exchanges in r²SCAN+rVV10 released this share of a whole cycle's measured heat, which includes the film's condensation: 72% for Al₂O₃.", "In 97 random steps of this kind, searched with one potential, a second search with twice the tries found a path more than 0.1 eV lower, or one with no barrier, in 16, where barriers averaged 0.9 eV. Three slower ones hadn't ended, and neither search can find a mechanism that wasn't among its routes.", "On our structures, mostly of non-metals, VASP's single points repeated 133 of r²SCAN+rVV10's barriers to 0.008 eV on average (1% of their mean size), and 159 reaction energies to 0.012 eV (1%). A finer k-mesh moved such values by under 0.01 eV on average (under 1%), and by 0.17 eV at most.", "Energies are electronic ones, extrapolated to no smearing, with no zero-point, thermal or entropy terms and no spin–orbit coupling. They hold for this slab and coverage, and the slab's size wasn't varied for this case."], "doubts": ["Some of these results are doubtful; see the notes after them."], "reacting_bonds": {"site_and_mechanism": "at an OH bonded to one Sn, with the proton of a neighbour, an OH bonded to one Sn", "bonds_to_form": ["H179–I182", "Sn181–O174"], "bonds_to_break": ["O172–H179"], "bonds_free_to_break_or_stay": ["Sn181–I182"]}, "outcome": "No saddle was found. The path rose to a shallow minimum 0.76 eV above its start. So as far as it was followed, the step needs only the rise to the path's end. The rest of the way to the gas wasn't calculated.", "values": [{"quantity": "rise with no saddle", "definition": "The energy of the path's end less that of the adsorbed complex. r²SCAN+rVV10 found no saddle on the way. The other methods didn't test for one.", "eV": {"r²SCAN+rVV10": 1.13, "HSE06-D3(BJ)": 1.12, "rev-vdW-DF2": 1.16, "RPBE": 1.46}, "agreement": "The slab's 3 methods with dispersion span 0.04 eV, or 4% of r²SCAN+rVV10's value.", "zero_point_term_to_add_eV": {"r²SCAN+rVV10": -0.14}}, {"quantity": "largest rise", "definition": "Each method's own largest rise from one state to a later one, between the reactants and the products, among the states that it calculated. In r²SCAN+rVV10 it's from the adsorbed complex to the path's end.", "eV": {"r²SCAN+rVV10": 1.13, "HSE06-D3(BJ)": 1.12, "rev-vdW-DF2": 1.16, "RPBE": 1.8}, "agreement": "The slab's 3 methods with dispersion span 0.04 eV, or 4% of r²SCAN+rVV10's value.", "zero_point_term_to_add_eV": {"r²SCAN+rVV10": -0.14}}, {"quantity": "adsorption energy", "definition": "The energy of the adsorbed complex less that of the reactants apart. It's negative where the gas binds, before it reacts. Only places near the reacting sites were searched.", "eV": {"r²SCAN+rVV10": -0.63, "HSE06-D3(BJ)": -0.9, "rev-vdW-DF2": -0.54, "RPBE": 0.33}, "agreement": "The slab's 3 methods with dispersion agree on the sign, and span 0.36 eV, or 57% of r²SCAN+rVV10's value. RPBE, without dispersion, has the opposite sign to r²SCAN+rVV10.", "zero_point_term_to_add_eV": {"r²SCAN+rVV10": 0.01}}, {"quantity": "reaction energy", "definition": "The energy of the products apart less that of the reactants apart. It's negative where the step releases energy. The surface after was relaxed from this path's end, and may not be in its lowest form.", "eV": {"r²SCAN+rVV10": 0.32, "HSE06-D3(BJ)": 0.16, "rev-vdW-DF2": 0.47, "RPBE": 1.32}, "agreement": "The slab's 3 methods with dispersion agree on the sign, and span 0.31 eV, or 97% of r²SCAN+rVV10's value. RPBE, without dispersion, has the same sign as r²SCAN+rVV10.", "zero_point_term_to_add_eV": {"r²SCAN+rVV10": -0.16}}, {"quantity": "reaction energy before anything leaves", "definition": "The energy of the path's end less that of the reactants apart.", "eV": {"r²SCAN+rVV10": 0.5, "HSE06-D3(BJ)": 0.22, "rev-vdW-DF2": 0.62, "RPBE": 1.8}, "agreement": "The slab's 3 methods with dispersion agree on the sign, and span 0.40 eV, or 80% of r²SCAN+rVV10's value. RPBE, without dispersion, has the same sign as r²SCAN+rVV10.", "zero_point_term_to_add_eV": {"r²SCAN+rVV10": -0.13}}, {"quantity": "desorption energy of what leaves", "definition": "The energy of the products apart less that of the path's end. It includes the surface's relaxation afterwards, and no barrier to it was searched for.", "eV": {"r²SCAN+rVV10": -0.18, "HSE06-D3(BJ)": -0.06, "rev-vdW-DF2": -0.15, "RPBE": -0.47}, "agreement": "The slab's 3 methods with dispersion agree on the sign, and span 0.12 eV, or 67% of r²SCAN+rVV10's value. RPBE, without dispersion, has the same sign as r²SCAN+rVV10.", "zero_point_term_to_add_eV": {"r²SCAN+rVV10": -0.03}}], "notes": ["A separate search over sites and conformers found no product of this equation alone that lies more than 0.05 eV below this path's."], "states": {"about": "All of these are r²SCAN+rVV10's, unless a key names another method. An atom's number is its place in the cell, and a bonded neighbour is any atom within about 1.3 times the sum of the covalent radii, which at a saddle can be a mere contact. Energies count from the surface before the step, with any arriving gas far away. Stiff vibrations are the harmonic ones above 1300 cm⁻¹, of the atoms around the reacting bonds alone. A slab's gap and edges are those of the whole thin slab at its k-points, surface states and underside included, so they aren't the material's own. Where a molecule has no bound empty level, its LUMO is a state of its box. The dipole is the whole cell's, and is positive where its positive end is on top.", "in_order": [{"state": "the surface before the step", "is": "a minimum", "lengths_Å": {"O172–H179": 0.97}, "stiff_vibrations_per_cm": [3733, 3737], "bonded_neighbours_Å": {"O172": "H179 0.97, Sn142 2.02", "O174": "H175 0.97, Sn144 2.02", "H179": "O172 0.97"}, "bader_charges_e": {"O172": -1.24, "O174": -1.24, "H179": 0.59}, "gap_eV": {"r²SCAN+rVV10": 2.29, "HSE06-D3(BJ)": 3.39}, "band_edges_from_the_vacuum_eV": {"r²SCAN+rVV10": {"highest_filled": -7.49, "lowest_empty": -5.2}, "HSE06-D3(BJ)": {"highest_filled": -8.39, "lowest_empty": -5.0}}, "dipole_e_Å": -0.01}, {"state": "the arriving gas", "is": "a molecule of SnI₄", "lengths_Å": {"Sn181–I182": 2.68}, "bonded_neighbours_Å": {"Sn181": "I184 2.68, I183 2.68, I185 2.68, I182 2.68", "I182": "Sn181 2.68"}, "bader_charges_e": {"Sn181": 1.3, "I182": -0.33}, "homo_lumo_gap_eV": {"r²SCAN+rVV10": 2.84, "HSE06-D3(BJ)": 3.5}}, {"state": "the adsorbed complex", "is": "a minimum off the path, the lowest that was found with the gas whole, which may lie at another site", "energy_eV": -0.63, "lengths_Å": {"Sn181–I182": 2.68, "I182–H178": 2.7, "I182–O169": 3.09}, "stiff_vibrations_per_cm": [3728, 3732], "bonded_neighbours_Å": {"O169": "H176 0.97, Sn139 2.03", "H178": "O170 0.97", "Sn181": "I184 2.68, I182 2.68, I183 2.68, I185 2.68", "I182": "Sn181 2.68"}, "bader_charges_e": {"O169": -1.24, "H178": 0.58, "Sn181": 1.28, "I182": -0.27, "sum over the atoms from the gas": 0.05}, "gap_eV": {"r²SCAN+rVV10": 1.79, "HSE06-D3(BJ)": 2.43}, "dipole_e_Å": -0.06}, {"state": "the path's start", "is": "a minimum", "energy_eV": -0.26, "lengths_Å": {"H179–I182": 2.32, "Sn181–O174": 2.0, "O172–H179": 1.02, "Sn181–I182": 6.11}, "other_bonds_since_the_reactants": "O171–Sn181 and O172–H175 formed, and O174–H175 parted"}, {"state": "the path's end", "is": "a minimum", "energy_eV": 0.5, "lengths_Å": {"H179–I182": 1.65, "Sn181–O174": 1.95, "O172–H179": 1.84, "Sn181–I182": 5.16}, "stiff_vibrations_per_cm": [1884, 3707], "bonded_neighbours_Å": {"O172": "H175 0.97, Sn142 2.02", "O174": "Sn181 1.95, Sn144 2.06", "H179": "I182 1.65", "Sn181": "O174 1.95, I184 2.66, I183 2.68, I185 2.69", "I182": "H179 1.65"}, "bader_charges_e": {"O172": -1.21, "O174": -1.29, "H179": 0.09, "Sn181": 1.59, "I182": -0.11}, "gap_eV": {"r²SCAN+rVV10": 0.93, "HSE06-D3(BJ)": 1.57}, "dipole_e_Å": -0.16, "other_bonds_since_the_reactants": "O172–H175 formed, and O174–H175 parted"}, {"state": "the surface after the step", "is": "a minimum", "lengths_Å": {"Sn181–O174": 1.97}, "stiff_vibrations_per_cm": [3674], "bonded_neighbours_Å": {"O172": "H175 0.97, Sn142 2.08, Sn181 2.38", "O174": "Sn181 1.97, Sn144 2.00", "Sn181": "O174 1.97, O172 2.38, I183 2.70, I184 2.71, I185 2.77"}, "bader_charges_e": {"O172": -1.27, "O174": -1.27, "Sn181": 1.74}, "gap_eV": {"r²SCAN+rVV10": 1.03, "HSE06-D3(BJ)": 1.63}, "band_edges_from_the_vacuum_eV": {"r²SCAN+rVV10": {"highest_filled": -6.82, "lowest_empty": -5.79}, "HSE06-D3(BJ)": {"highest_filled": -7.25, "lowest_empty": -5.62}}, "dipole_e_Å": -0.43, "other_bonds_since_the_reactants": "O172–H175 and O172–Sn181 formed, and O174–H175 parted"}, {"state": "the leaving gas", "is": "a molecule of HI", "lengths_Å": {"H179–I182": 1.61}, "stiff_vibrations_per_cm": [2319], "bonded_neighbours_Å": {"H179": "I182 1.61", "I182": "H179 1.61"}, "bader_charges_e": {"H179": -0.06, "I182": 0.06}, "homo_lumo_gap_eV": {"r²SCAN+rVV10": 5.62, "HSE06-D3(BJ)": 6.2}}]}, "structures": {"about": "Positions in Å of the reacting groups and the atoms that hold them, with the vacuum along +z. The slab is periodic in its plane, so two bonded atoms may be printed a cell apart. The minima and saddles are r²SCAN+rVV10's.", "the path's start": "Sn142 3.31 6.44 18.45; Sn144 5.91 8.31 18.51; O171 8.26 10.07 20.55; O172 3.25 6.70 20.60; O174 5.67 8.68 20.45; H175 4.11 7.03 20.95; H179 3.04 5.86 21.14; Sn181 7.01 8.82 21.93; I182 2.67 3.92 22.35; I183 6.04 6.42 22.87; I184 9.55 8.48 23.04; I185 5.89 10.87 23.25", "the path's end": "Sn142 3.28 6.46 18.50; Sn144 5.90 8.30 18.56; O171 8.44 10.72 20.43; O172 3.00 6.84 20.46; O174 5.51 8.72 20.54; H175 3.80 7.29 20.76; H179 2.88 5.41 21.61; Sn181 5.75 8.49 22.46; I182 2.93 4.18 22.71; I183 3.26 8.71 23.43; I184 6.92 6.17 23.03; I185 7.12 10.53 23.55"}, "notes_on_the_results": {"doubts": ["The path's start is a minimum at -0.26 eV in r²SCAN+rVV10, in which Sn181–I182 parted already. No saddle was located for that, and the path covers only the way on from there.", "The products apart lie below the path's end, so the surface or the molecule has rearranged, and the desorption energy is no plain binding energy.", "By the path's start, O174–H175 parted too. The equation doesn't show that, and the energies include it."]}, "run_times": ["search for the step's paths with the learned potential PET-MAD and D3(BJ) (185 atoms): 9,409 s on 16 vCPUs (AMD EPYC).", "first guesses at the step's saddles with the learned potential PET-MAD and D3(BJ) (185 atoms): 543 s on 16 vCPUs (Intel Xeon).", "searches for saddles and their ends with a learned potential, and not DFT, 3 runs (185 atoms): 31 to 456 s each on one shared H100.", "turning groups about their bonds, with no energies: 4 s on 4 vCPUs (AMD EPYC).", "relaxations with a learned potential, and not DFT, 2 runs (183 to 185 atoms): 26 to 53 s each on one shared H100.", "checks of the proposed structures with the learned potential PET-MAD and D3(BJ), 2 runs (185 atoms): 62 to 3,324 s each on 8 vCPUs (AMD EPYC, Intel Xeon).", "r²SCAN+rVV10 relaxation in our DFT code, with the learned potential PET-MAD choosing the steps, 10 runs (180 to 185 atoms): 51 to 349 s each on 16 vCPUs (AMD EPYC, Intel Xeon).", "r²SCAN+rVV10 single point in our DFT code, with a search for lower electronic states, 12 runs (180 to 185 atoms): 71 to 291 s each on 16 vCPUs (AMD EPYC, Intel Xeon, Intel Xeon 6975P-C).", "r²SCAN+rVV10 relaxation of a molecule in our DFT code, with the learned potential PET-MAD choosing the steps, 2 runs (2 to 5 atoms): 18 to 27 s each on 8 vCPUs (AMD EPYC, Intel Xeon).", "r²SCAN+rVV10 single point of a molecule in our DFT code, with a search for lower electronic states, 2 runs (2 to 5 atoms): 13 to 61 s each on 8 vCPUs (AMD EPYC, Intel Xeon).", "r²SCAN+rVV10 search for saddles and their ends in our DFT code, with the learned potential PET-MAD choosing the steps (185 atoms): 1,988 s on 16 vCPUs (AMD EPYC).", "search for the lowest product with the learned potential PET-MAD and D3(BJ) (185 atoms): 928 s on 16 vCPUs (AMD EPYC).", "rev-vdW-DF2 single point of a molecule in our DFT code, with a search for lower electronic states, 2 runs (2 to 5 atoms): 40 s each on 8 vCPUs (Intel Xeon).", "RPBE single point of a molecule in our DFT code, with a search for lower electronic states, 2 runs (2 to 5 atoms): 7 to 37 s each on 8 vCPUs (AMD EPYC, Intel Xeon).", "HSE06-D3(BJ) single point of a molecule in our DFT code, with a search for lower electronic states (5 atoms): 16 s on one H100.", "HSE06-D3(BJ) single point of a molecule in our DFT code, with a search for lower electronic states (2 atoms): 10 s on 8 vCPUs (AMD EPYC).", "rev-vdW-DF2 single point in our DFT code, with a search for lower electronic states (180 atoms): 87 s on 16 vCPUs (AMD EPYC).", "RPBE single point in our DFT code, with a search for lower electronic states (180 atoms): 76 s on 16 vCPUs (AMD EPYC).", "HSE06-D3(BJ) single point in our DFT code, with a search for lower electronic states (180 atoms): 20 s on one H200.", "rev-vdW-DF2 single points on 3 structures in our DFT code, with a search for lower electronic states (185 atoms): 374 s on 16 vCPUs (AMD EPYC).", "RPBE single points on 3 structures in our DFT code, with a search for lower electronic states (185 atoms): 356 s on 16 vCPUs (AMD EPYC).", "HSE06-D3(BJ) single points on 3 structures in our DFT code, with a search for lower electronic states (185 atoms): 78 s on one H100.", "r²SCAN+rVV10 force constants by finite differences in our DFT code, 4 runs (180 to 185 atoms): 526 to 1,995 s each on 16 vCPUs (AMD EPYC, Intel Xeon, Intel Xeon 6975P-C).", "r²SCAN+rVV10 force constants by finite differences in our DFT code, 2 runs (2 to 5 atoms): 19 to 98 s each on 8 vCPUs (AMD EPYC)."]}